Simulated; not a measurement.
{"material": "amorphous SiO₂/largely crystalline HfO₂ with an oxide layer of 75% Ta and 25% Pm", "family": "dipole layers between amorphous silica and largely crystalline hafnia", "design": {"dopant": "Pm", "codopant": "Ta", "share": 75}, "added_cations_1e14_per_cm2": {"Pm": 1.81, "Ta": 5.44}, "method": "Learned potentials made this structure. NEP89 quenched the two films, and PET-MAD relaxed them, and then, with every mass set to 25 u, melted the middle of the stack at 5000 K, held it at 3200 K for 4.5 ps, cooled it to 1400 K in 9 ps and then to 100 K, and relaxed it. r²SCAN in our DFT code at 500 eV (PAW, Γ point, dipole correction) then relaxed it for up to 12 steps, towards 0.12 eV/Å. Atoms tagged 0 stayed where the potentials put them, and those tagged 2 moved as one body. The undoped stacks' and crystalline oxides' values were calculated beforehand in our DFT code, with the same PAW files. A threshold shift is the vacuum step of a blank, which is the same stack with a layer of HfO₂, less this stack's. The learned potential is poor for open 4f shells, so it melted La in place of Pm, and only the DFT relaxation tells the two apart. There Pm is trivalent, with its 4f electrons held in the core, so their levels are left out of the gap.", "check_against_measurements": "This method missed its check: for six elements, differences between mean shifts were 0.32 V off, where 0.25 was allowed and predicting no change gives 0.44. That supports a large change's direction, and not its size. The other quantities are unchecked. No measured shift was compared for Pm.", "limits": "There is no silicon channel, gate metal or fixed charge, and the layer was put at the interface by hand. The potentials have no explicit long-range electrostatics. PET-MAD's energies favour large dipoles more than r²SCAN's do, so it probably exaggerates differences between layers. The slab's free faces can set its gap. The melt's height is fixed by an assumed volume for each oxide, which the added thickness mostly repeats.", "note": "This is one small glass. Its step scatters from glass to glass by 0.6 to 1.2 V, depending on the layer, so only the mean of many is a prediction. A state's shares are as our DFT code divides it among the atoms, and another division would give other shares.", "caution": "Some of these results are doubtful; see the notes after them.", "zero_of_the_shifts": "The blank only adds HfO₂ to HfO₂, which should shift nothing, yet its vacuum step lies 0.26 ± 0.05 V from that of the stack with no layer, for an unknown cause. So the zero of these shifts is unsure by about that much, and those from the blank were mostly more negative than the measured ones. This layer's mean shift is negative from the blank and positive from the stack with no layer, so the calculation doesn't show which way it moves a threshold.", "threshold_shift_of_all_cells_V": {"mean": -0.23, "standard_error": 0.068, "cells": 128, "mean_from_the_stack_with_no_layer": 0.035}, "r2SCAN": {"vacuum_step_hafnia_less_silica_eV": -1.778, "slab_gap_eV": 3.975, "highest_filled_state_shares": {"Si": 0.01, "O": 0.94, "Hf": 0.04, "Ta": 0.0, "Pm": 0.01}, "lowest_empty_state_shares": {"Si": 0.0, "O": 0.46, "Hf": 0.44, "Ta": 0.1, "Pm": 0.0}, "threshold_shift_V": -0.001, "largest_force_left_eV_per_angstrom": 0.101, "dopants": {"Pm": {"effective_coordination_number": 5.14, "oxygen_bond_angstrom": 2.361, "share_of_its_oxygens_on_Si": 0.18, "share_of_its_oxygens_on_Hf": 0.55}, "Ta": {"effective_coordination_number": 4.95, "oxygen_bond_angstrom": 1.929, "share_of_its_oxygens_on_Si": 0.28, "share_of_its_oxygens_on_Hf": 0.44}}, "Si_O_Si_bridges": 44, "oxygens_on_one_Si": 8, "O_O_bonds": 0}, "structure_from_the_learned_potentials": {"cell_angstrom": [10.5, 10.5, 30.0], "elements": "Si O O Si O O O O O O O O O O Si O O O O Si O Si O Si O O O Si O O Si O Si Si O O O O O Si O O Si Si Si Si Si O O O O O O Si Si O O O Si Si Si Si O O O O O O Si Si O O O O O Hf O O Hf Hf O O O Hf Hf O Hf O Hf O O Hf O O O O O O O O O O Hf Hf O Hf O Hf Hf Hf O O Hf O O O O O O O O Hf O O O O O O Hf O O Hf O Hf Hf O Hf O Hf Hf Hf O O O Ta O O O Ta Pm O Ta O O O O O Ta O Ta O Pm O O O O O O Ta O", "tags": "01100000110010110111111101010010011001101110101111100110110000110000011012222112121222122211122222122121112111112111221112112121122211112221212211111111111111111111111111", "positions_angstrom": [[5.218, 5.362, 8.128], [8.218, 7.365, 16.075], [8.39, 3.768, 9.41], [4.324, 3.213, 6.239], [1.137, 1.319, 6.054], [6.629, 0.207, 6.257], [0.399, 10.289, 8.209], [4.559, 6.758, 7.569], [10.343, 1.92, 9.301], [4.523, 3.844, 11.707], [2.836, 3.386, 5.597], [2.194, 7.564, 6.784], [0.339, 9.55, 12.792], [7.838, 1.337, 8.374], [1.489, 2.06, 9.273], [8.252, 6.45, 9.735], [4.456, 1.588, 6.367], [8.823, 9.091, 9.528], [5.246, 8.961, 13.024], [4.191, 5.278, 11.009], [5.168, 5.452, 9.733], [3.88, 10.282, 9.358], [2.617, 0.845, 9.372], [4.377, 6.008, 13.704], [0.028, 6.51, 5.636], [8.333, 1.793, 10.967], [10.154, 7.907, 7.79], [0.096, 8.22, 11.916], [5.563, 3.87, 5.363], [4.366, 4.037, 7.661], [5.213, 3.418, 13.109], [4.326, 9.26, 6.416], [7.028, 4.199, 6.064], [9.162, 5.181, 9.241], [0.678, 8.486, 10.369], [3.38, 8.829, 8.781], [7.637, 2.713, 6.273], [4.516, 10.093, 10.827], [4.553, 6.407, 12.137], [1.472, 2.885, 6.333], [4.663, 7.242, 14.737], [6.596, 8.368, 10.774], [5.804, 9.519, 11.631], [0.607, 7.782, 6.466], [1.266, 4.494, 10.936], [0.201, 0.11, 6.587], [8.122, 7.928, 10.44], [5.421, 4.791, 14.007], [8.726, 1.431, 13.55], [9.008, 7.879, 11.801], [6.817, 0.156, 12.096], [1.792, 2.91, 7.925], [9.182, 0.542, 6.276], [4.253, 8.811, 14.254], [8.737, 2.175, 9.479], [9.522, 5.233, 7.686], [9.643, 5.139, 14.916], [1.763, 3.003, 10.547], [10.381, 8.952, 9.022], [7.81, 1.194, 6.772], [5.103, 0.162, 6.809], [3.623, 8.076, 7.355], [4.117, 2.546, 13.961], [2.61, 5.404, 10.695], [5.194, 0.178, 8.416], [0.514, 9.245, 5.752], [6.644, 5.122, 7.36], [0.252, 3.848, 5.86], [9.777, 5.136, 6.098], [7.657, 1.495, 12.392], [0.735, 4.401, 12.458], [8.309, 4.967, 5.377], [0.182, 4.408, 20.884], [5.455, 8.383, 22.813], [5.456, 5.664, 22.628], [1.959, 6.918, 24.21], [1.958, 5.665, 22.628], [0.076, 5.139, 10.045], [0.255, 8.585, 19.292], [5.453, 1.663, 24.202], [7.53, 9.54, 21.011], [3.704, 0.37, 24.566], [4.611, 10.333, 18.725], [7.204, 9.501, 23.099], [0.206, 4.256, 23.116], [1.953, 3.138, 22.82], [2.141, 0.713, 20.438], [7.202, 2.81, 24.636], [8.952, 1.663, 24.204], [8.955, 3.141, 22.823], [7.305, 6.204, 19.264], [5.516, 2.406, 20.792], [0.2, 1.653, 20.303], [7.204, 8.065, 24.632], [1.949, 0.414, 22.615], [8.959, 5.669, 22.634], [8.952, 0.416, 22.615], [1.957, 8.385, 22.812], [9.86, 10.036, 15.374], [0.203, 2.81, 24.637], [5.454, 0.412, 22.614], [4.298, 4.121, 20.712], [3.705, 4.253, 23.108], [0.468, 3.186, 18.929], [5.577, 2.811, 18.685], [5.518, 5.872, 20.413], [3.707, 8.066, 24.631], [1.594, 5.932, 20.507], [8.812, 5.292, 20.114], [3.685, 3.773, 18.513], [0.182, 9.725, 20.979], [8.751, 3.281, 19.252], [5.456, 6.917, 24.211], [5.557, 7.953, 19.848], [3.384, 9.588, 21.054], [1.502, 1.256, 14.524], [7.202, 0.368, 24.571], [3.708, 5.622, 24.583], [1.864, 9.514, 16.234], [10.1, 8.09, 17.47], [3.256, 1.342, 16.596], [3.706, 9.501, 23.095], [7.022, 4.337, 21.016], [7.105, 1.256, 19.925], [7.206, 5.622, 24.589], [6.842, 8.956, 17.56], [8.956, 8.388, 22.821], [3.85, 1.604, 20.925], [9.012, 0.544, 20.566], [5.456, 3.137, 22.817], [0.213, 5.622, 24.592], [1.952, 1.663, 24.203], [1.3, 3.764, 15.003], [6.42, 9.687, 19.335], [8.685, 9.436, 16.864], [1.814, 7.368, 19.124], [0.207, 9.503, 23.097], [0.2, 0.368, 24.572], [8.958, 6.92, 24.217], [3.555, 8.312, 19.574], [7.205, 4.255, 23.114], [9.1, 9.939, 18.852], [3.703, 2.811, 24.632], [0.21, 8.066, 24.63], [3.474, 9.972, 17.07], [4.796, 5.494, 18.551], [10.184, 6.912, 20.348], [2.871, 5.526, 13.956], [0.956, 5.535, 14.022], [9.529, 2.642, 15.237], [3.559, 6.638, 20.759], [9.768, 6.336, 16.478], [2.323, 2.26, 19.022], [0.029, 2.432, 17.235], [0.729, 6.995, 12.773], [3.961, 8.132, 17.537], [7.88, 1.026, 17.106], [1.08, 9.971, 14.514], [3.569, 3.918, 16.528], [7.426, 2.586, 18.026], [6.579, 2.66, 12.848], [5.941, 6.83, 17.055], [9.805, 5.324, 18.079], [7.565, 3.763, 16.673], [4.622, 9.733, 15.536], [1.94, 4.728, 18.953], [2.002, 9.861, 18.867], [0.903, 6.744, 15.605], [2.826, 2.673, 15.322], [2.719, 9.023, 13.854]]}, "structure_after_r2SCAN": {"cell_angstrom": [10.5, 10.5, 30.0], "elements": "Si O O Si O O O O O O O O O O Si O O O O Si O Si O Si O O O Si O O Si O Si Si O O O O O Si O O Si Si Si Si Si O O O O O O Si Si O O O Si Si Si Si O O O O O O Si Si O O O O O Hf O O Hf Hf O O O Hf Hf O Hf O Hf O O Hf O O O O O O O O O O Hf Hf O Hf O Hf Hf Hf O O Hf O O O O O O O O Hf O O O O O O Hf O O Hf O Hf Hf O Hf O Hf Hf Hf O O O Ta O O O Ta Pm O Ta O O O O O Ta O Ta O Pm O O O O O O Ta O", "tags": "01100000110010110111111101010010011001101110101111100110110000110000011012222112121222122211122222122121112111112111221112112121122211112221212211111111111111111111111111", "positions_angstrom": [[5.218, 5.362, 8.128], [8.303, 7.162, 16.095], [8.406, 3.75, 9.43], [4.324, 3.213, 6.239], [1.137, 1.319, 6.054], [6.629, 0.207, 6.257], [0.399, 10.289, 8.209], [4.559, 6.758, 7.569], [10.362, 1.922, 9.256], [4.532, 3.816, 11.667], [2.836, 3.386, 5.597], [2.194, 7.564, 6.784], [0.492, 9.506, 12.741], [7.838, 1.337, 8.374], [1.505, 2.041, 9.26], [8.295, 6.434, 9.752], [4.456, 1.588, 6.367], [8.838, 9.09, 9.545], [5.342, 8.917, 13.013], [4.22, 5.265, 10.997], [5.195, 5.453, 9.728], [3.9, 10.271, 9.366], [2.634, 0.828, 9.376], [4.494, 5.948, 13.693], [0.028, 6.51, 5.636], [8.463, 1.732, 10.978], [10.154, 7.907, 7.79], [0.166, 8.179, 11.887], [5.563, 3.87, 5.363], [4.366, 4.037, 7.661], [5.274, 3.355, 13.028], [4.326, 9.26, 6.416], [7.028, 4.199, 6.064], [9.184, 5.159, 9.245], [0.705, 8.441, 10.334], [3.38, 8.829, 8.781], [7.637, 2.713, 6.273], [4.562, 10.074, 10.828], [4.615, 6.373, 12.132], [1.472, 2.885, 6.333], [4.857, 7.156, 14.738], [6.634, 8.33, 10.768], [5.864, 9.497, 11.616], [0.607, 7.782, 6.466], [1.306, 4.474, 10.904], [0.201, 0.11, 6.587], [8.163, 7.908, 10.454], [5.511, 4.704, 13.948], [8.747, 1.436, 13.603], [9.067, 7.872, 11.808], [6.903, 0.112, 12.074], [1.792, 2.91, 7.925], [9.182, 0.542, 6.276], [4.389, 8.717, 14.261], [8.763, 2.156, 9.476], [9.522, 5.233, 7.686], [9.785, 4.992, 14.88], [1.79, 2.982, 10.529], [10.381, 8.952, 9.022], [7.81, 1.194, 6.772], [5.103, 0.162, 6.809], [3.623, 8.076, 7.355], [4.209, 2.45, 13.886], [2.641, 5.396, 10.676], [5.194, 0.178, 8.416], [0.514, 9.245, 5.752], [6.644, 5.122, 7.36], [0.252, 3.848, 5.86], [9.777, 5.136, 6.098], [7.739, 1.454, 12.385], [0.804, 4.352, 12.436], [8.309, 4.967, 5.377], [0.443, 4.264, 20.822], [5.718, 8.232, 22.743], [5.719, 5.513, 22.558], [2.221, 6.767, 24.14], [2.22, 5.514, 22.558], [0.105, 5.119, 10.037], [0.477, 8.432, 19.234], [5.716, 1.512, 24.132], [7.791, 9.4, 20.943], [3.966, 0.219, 24.496], [4.824, 10.236, 18.701], [7.467, 9.35, 23.028], [0.468, 4.105, 23.046], [2.215, 2.987, 22.75], [2.42, 0.593, 20.388], [7.464, 2.659, 24.566], [9.215, 1.512, 24.134], [9.218, 2.99, 22.753], [7.568, 6.07, 19.21], [5.77, 2.287, 20.713], [0.476, 1.515, 20.255], [7.467, 7.914, 24.562], [2.211, 0.263, 22.545], [9.222, 5.518, 22.564], [9.214, 0.265, 22.545], [2.22, 8.234, 22.742], [10.0, 9.794, 15.296], [0.465, 2.658, 24.567], [5.716, 0.261, 22.544], [4.564, 3.991, 20.613], [3.968, 4.102, 23.038], [0.73, 3.038, 18.866], [5.845, 2.694, 18.588], [5.769, 5.729, 20.323], [3.969, 7.915, 24.561], [1.85, 5.787, 20.433], [9.063, 5.144, 20.063], [3.937, 3.65, 18.402], [0.423, 9.58, 20.915], [9.012, 3.103, 19.212], [5.718, 6.766, 24.141], [5.804, 7.809, 19.734], [3.647, 9.454, 20.991], [1.608, 1.14, 14.526], [7.464, 0.217, 24.501], [3.971, 5.47, 24.513], [2.013, 9.442, 16.23], [10.216, 7.904, 17.467], [3.44, 1.258, 16.545], [3.969, 9.35, 23.024], [7.277, 4.18, 20.946], [7.356, 1.131, 19.878], [7.469, 5.471, 24.518], [7.03, 8.877, 17.527], [9.219, 8.236, 22.75], [4.098, 1.504, 20.928], [9.282, 0.421, 20.501], [5.718, 2.986, 22.747], [0.476, 5.471, 24.522], [2.214, 1.512, 24.133], [1.43, 3.672, 14.925], [6.632, 9.592, 19.308], [8.867, 9.306, 16.838], [2.052, 7.245, 19.082], [0.47, 9.352, 23.026], [0.463, 0.217, 24.502], [9.221, 6.769, 24.147], [3.796, 8.173, 19.517], [7.467, 4.104, 23.044], [9.366, 9.842, 18.786], [3.966, 2.66, 24.562], [0.473, 7.915, 24.56], [3.614, 9.914, 17.072], [5.065, 5.364, 18.442], [10.435, 6.766, 20.294], [2.977, 5.506, 13.964], [1.069, 5.482, 13.978], [9.75, 2.606, 15.19], [3.819, 6.493, 20.688], [9.868, 6.164, 16.468], [2.6, 2.13, 18.969], [0.287, 2.306, 17.166], [0.794, 6.943, 12.738], [4.16, 8.052, 17.481], [8.114, 0.87, 17.066], [1.227, 9.838, 14.488], [3.704, 3.821, 16.437], [7.699, 2.446, 17.957], [6.633, 2.625, 12.712], [6.085, 6.85, 17.047], [10.053, 5.153, 18.07], [7.933, 3.604, 16.596], [4.749, 9.663, 15.514], [2.203, 4.594, 18.886], [2.242, 9.738, 18.808], [0.959, 6.669, 15.566], [2.939, 2.566, 15.257], [2.843, 8.85, 13.86]]}, "notes_on_the_results": {"known_limit": "Where our DFT code holds a lanthanide's 4f shell in the core, it uses pslibrary's PAW files with an added f projector. That projector was set by agreement with VASP, so a repeat in VASP isn't wholly independent. "}, "run_times": ["melt and quench of 2 cells with the learned potential PET-MAD, 64 runs (170 atoms): 2,063 to 6,745 s each on 4 vCPUs (AMD EPYC, Intel Xeon).", "r²SCAN relaxation in our DFT code, 128 runs (170 atoms): 132 to 729 s each on 16 vCPUs (AMD EPYC, Intel Xeon).", "HSE06 single point in our DFT code, 4 runs (170 atoms): 686 to 1,830 s each on 16 vCPUs (AMD EPYC, Intel Xeon)."]}